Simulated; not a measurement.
{"formula": "Ta3Ir4Zn", "space_group": "P4/mmm", "property": "relaxed structure and formation energy", "method": {"name": "r²SCAN", "program": "dft", "known_error": "On alloys and other crystals with few anions or none in our tests, it missed measured formation enthalpies by 0.05 eV per atom and volumes by 1.5% on average. Its competing phases and elements may have used any of our builds. Put on one zero, their energies agreed within 0.13 meV per atom in nine of ten, but about one magnetic run in fifty ended in another state."}, "notes": ["A learned potential took the relaxation's first steps, and DFT finished it. No distortion of lower symmetry was looked for, except any that an order of spins or orbitals brings, so the crystal may be unstable against one.", "The values with spin–orbit coupling rest on a further run, with no atom moved. All the others leave it out.", "The hull is built from a list of measured and predicted phases of these elements, in the same method. Most of those were relaxed by a learned potential and then loosely by DFT, which in a few left the potential's cell as it was.", "In our tests the cohesive energies of 22 transition metals missed by 0.4 eV per atom on average, and a compound carries its elements' errors in proportion.", "The states at the Fermi level are averaged over about 0.1 eV.", "A label such as Ta1 counts that element's sites, in the structure's order.", "The formation energy is relative to bcc Ta, fcc Ir and hcp Zn.", "Our list of phases has no other structure of this formula, so none was compared."], "values": {"formation_energy_eV_per_atom": -0.581, "energy_above_hull_meV_per_atom": 66, "cohesive_energy_eV_per_atom": 7.31, "band_gap_eV": 0.0, "states_at_fermi_level_per_eV_per_atom": 0.73, "unenhanced_sommerfeld_coefficient_mJ_per_K2_per_mol_of_atoms": 1.71, "density_g_per_cm3": 18.65, "volume_Å3_per_atom": 15.33, "magnetic_order": "none", "formation_energy_with_spin_orbit_eV_per_atom": -0.58, "band_gap_with_spin_orbit_eV": 0.0, "states_at_fermi_level_with_spin_orbit_per_eV_per_atom": 0.77, "dimensions_of_bonding": 3, "is_polar": false, "nearest_neighbours_Å": {"Ir–Zn": 2.65, "Ta–Ir": 2.72}, "neighbours": {"Ta1": "8 Ir at 2.79 Å and 4 Ta at 2.90 Å [cuboctahedron]", "Ta2": "8 Ir (4 at 2.72 and 4 at 2.81 Å) and 4 Ta at 2.90 Å [cuboctahedron]", "Ir1": "8 Ta (4 at 2.79 and 4 at 2.81 Å) and 4 Ir at 2.90 Å [cuboctahedron]", "Ir2": "4 Zn at 2.65 Å, 4 Ta at 2.72 Å and 4 Ir at 2.90 Å [cuboctahedron]", "Zn": "8 Ir at 2.65 Å and 4 Zn at 2.90 Å [cuboctahedron]"}, "shortest_distances_of_other_pairs_Å": {"Ta–Zn": 3.47}, "lowest_mixture_of_other_formulas": [{"formula": "TaIr", "space_group": "Cmcm", "share_of_atoms": 0.5, "formation_energy_eV_per_atom": -0.652, "structure_is_by_analogy": true}, {"formula": "TaIr2Zn", "space_group": "I4/mmm", "share_of_atoms": 0.5, "formation_energy_eV_per_atom": -0.64, "structure_is_from": "Alexandria"}], "energy_above_that_mixture_meV_per_atom": 66}, "structure": {"cell": {"a": 2.901, "c": 14.571}, "sites": [["Ta", "1a", 0, 0, 0], ["Ta", "2g", 0, 0, 0.2619], ["Ir", "2h", 0.5, 0.5, 0.1298], ["Ir", "2h", 0.5, 0.5, 0.3849], ["Zn", "1b", 0, 0, 0.5]], "relaxed_in": "r²SCAN", "before_relaxation": {"source": "a calculated one from the Alexandria database", "space_group": "P4/mmm", "cell": {"a": 2.922, "c": 14.71}, "sites": [["Ta", "1a", 0, 0, 0], ["Ta", "2g", 0, 0, 0.2606], ["Ir", "2h", 0.5, 0.5, 0.1291], ["Ir", "2h", 0.5, 0.5, 0.3832], ["Zn", "1b", 0, 0, 0.5]]}}, "notes_on_the_results": {"notes": ["The TaIr in the mixture lies 11 meV per atom below a measured form, which is in space group Pmma (COD 1523600).", "No lower state came from starting with parallel or opposed spins."]}, "run_times": {"relaxation_and_ground_state": ["The learned potential PET-MAD, first guess at the structure, which DFT may not use (8 atoms): 13 s on 4 vCPUs (Intel Xeon).", "r²SCAN single point, 17 runs: from 8 s (8 atoms, 288 k-points, light settings) to 40 s (16 atoms, 144 k-points, spin-polarised, light settings) on 4 vCPUs (AMD EPYC), summing to 4.8 min.", "r²SCAN single point, 2 runs (16 atoms, 144 k-points, spin-polarised, light settings): 9 to 11 s each on 16 vCPUs (AMD EPYC).", "r²SCAN relaxation (8 atoms, 324 k-points, 5 steps): 23 s on 4 vCPUs (AMD EPYC).", "r²SCAN single point with band energies (8 atoms, 392 k-points, bands at 198 k-points): 32 s on 4 vCPUs (AMD EPYC).", "r²SCAN single point with density of states (8 atoms, 162 k-points, 1,296-point k-mesh for the density of states): 15 s on 4 vCPUs (AMD EPYC).", "r²SCAN+SOC single point with density of states (8 atoms, 162 k-points, 1,296-point k-mesh for the density of states): 19 s on 16 vCPUs (AMD EPYC).", "Together these used 35 vCPU-minutes."]}}